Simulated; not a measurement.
{"film": "amorphous GeO₂", "guest": "Rh", "charge": "0", "method": "Plane-wave PAW DFT in our DFT code, at Γ, in fixed periodic cells with one added atom of the guest. Many starts were proposed by a learned potential, and r²SCAN found every structure here, with a cutoff of 330 eV, coarse grids and a held total spin. Energies are single points at those structures, with a free spin and the program's search for lower electronic states, in r²SCAN, r²SCAN+rVV10 and PBEsol at 570 eV, and in HSE06 and DD-PBE0 at 510 eV. (The cutoffs are smooth, and the program's warnings quote their upper ends, 10% higher.) Another method may prefer another site, spin or path than r²SCAN's. DD-PBE0 is PBE0 with 1/ε∞ of exact exchange, here 0.4. A full shell with a wide gap was tested for a magnetic state only in r²SCAN. There is no spin–orbit coupling, and no thermal or zero-point term. A cell's highest filled and lowest empty Kohn–Sham levels are given where they lie at the guest, shifted for its images, which can put them outside the gap.", "cells": "The film is modelled by 6 periodic cells, with no surface, which were chosen from 11 for a low energy and a wide gap. First the learned potential PET-MAD-S 1.6 quenched them from the melt at a median rate of about 60 K/ps, with springs to keep hot anions from pairing. r²SCAN, in an earlier build of our DFT code, then aged each by keeping whichever of over 100 local disturbances lowered it, and r²SCAN+rVV10 relaxed it to zero stress. This record uses 2 of them.", "check_against_measurements": "This film and charge haven't been checked. In the method's main check, which it missed, singly charged ions' barriers in SiO₂ and As₂Se₃ were about a quarter too low. Six looser comparisons were from 56% too low to 31% too high, and four disputed or doubtful measurements were missed by factors of 2 to 9.", "known_errors": "Cells' barriers scatter by a median 21% of their mean. A missed chain leaves a barrier too high, and a missed site too low. Searched twice as hard from another seed, 11 barriers under 2.8 eV moved by a mean of 7% (37% at worst). Higher ones are usually too high: 11 moved by a mean of 12% (39% at worst), mostly downwards. The RPA, at r²SCAN's structures, differed from 113 full shells' barriers by a mean of 4%, and VASP's r²SCAN from 14 barriers by 1%. In cells four times as large, 9 barriers at charge +1 moved by a mean of 1.4%, and 3 other saddles weren't found again. Real films have rarer and deeper traps, and other defects, than a few small cells do.", "film_alone": {"atoms_in_a_cell": {"Ge": 36, "O": 72}, "density_g_per_cm3": 3.45, "r²SCAN_permittivity_at_Γ_as_a_median_of_three_cells": {"static": 5.12, "optical": 2.5}, "gap_at_Γ_eV": {"r²SCAN": 4.08, "r²SCAN+rVV10": 4.04, "PBEsol": 3.39, "HSE06": 5.33, "DD-PBE0": 7.73}}, "definitions": "A cell's barrier is the highest top on the lowest chain of hops found that takes the guest from its lowest site to a site at least 10 Å away, and counts from the lowest site. The search, in r²SCAN, pulled the guest from the low sites in many directions, ran elastic bands between some of them, converged the saddles that mattered, and relaxed to both sides of each. The other methods were run only at the first site and r²SCAN's one or two highest tops, so they can miss their own highest. It's that atom's own barrier, with no field and no other defect. The charge is the whole cell's, and the barrier has no correction for its images. The film's strain energy is that of its atoms as they stand, with the guest taken away, over the untouched film. Its lasting change compares the last site with the first, each emptied and relaxed. Two of the film's atoms count as bonded up to 0.33 Å over their covalent radii's sum, unless both are Si, Ge, B or P and they share two or more N, O or C neighbours. A bond is listed as broken or made only if their distance also changes by over 0.5 Å, and a metal's contacts with metals, Si or Ge aren't listed.", "this_charge's_mean_energy_over_the_stablest_at_mid-gap_eV": {"r²SCAN": 0.42, "HSE06": 0.79}, "mean_barrier_eV": {"r²SCAN": 1.64, "r²SCAN+rVV10": 1.65, "PBEsol": 1.79, "HSE06": 1.75, "DD-PBE0": 1.85}, "methods_spread_percent_of_r²SCAN's": 13, "methods_agree_on_the_cells'_order": true, "rates": {"about": "log₁₀ of the rate a second of such a move, from each method's mean barrier, with an assumed prefactor of 10¹³ a second, no field, and the film and the charge unchanged. An error of 0.2 eV is 1.5 powers of ten at 400 °C.", "100 °C": {"r²SCAN": -9.1, "r²SCAN+rVV10": -9.3, "PBEsol": -11.2, "HSE06": -10.6, "DD-PBE0": -12.0, "r²SCAN's_slowest_and_fastest_cells": [-10.1, -8.1]}, "400 °C": {"r²SCAN": 0.7, "r²SCAN+rVV10": 0.6, "PBEsol": -0.4, "HSE06": -0.1, "DD-PBE0": -0.9, "r²SCAN's_slowest_and_fastest_cells": [0.2, 1.3]}}, "by_cell": {"cell 1": {"search": "5 paths that a learned potential proposed, 438 pulls (38 of them drawing together atoms of the film that had lost a bond) and 13 bands met 219 sites and 45 converged saddles, in 14,896 force calls, of which the last 3,806 gained little or nothing.", "barrier_eV": {"r²SCAN": 1.56, "r²SCAN+rVV10": 1.63, "PBEsol": 1.76, "HSE06": 1.63, "DD-PBE0": 1.72}, "r²SCAN": {"lowest_site": {"film's_bonds_changed": {"broken": {"Ge–O": 1}}, "neighbours_Å": "O 1.92, O 2.13, O 2.29, Ge 2.32", "guest's_Bader_charge_e": 0.58, "cell's_moment_μB": 1.0, "guest's_Hirshfeld_moment_μB": 0.87, "highest_filled_level": {"over_the_film's_valence_edge_eV": 2.31, "share_on_the_guest": 0.7}, "lowest_empty_level": {"over_the_film's_valence_edge_eV": 3.81, "share_on_the_guest": 0.76}, "film's_strain_energy_eV": 4.09, "atoms_within_3.6_Å_of_the_guest_xyz": "O 1.37 -1.35 0.06; O -1.88 0.99 0.16; O 0.42 0.27 2.23; Ge -0.01 0.05 -2.32; O -1.63 0.86 -2.66; Ge -2.83 0.84 -1.41; Ge 1.29 -3.02 -0.33; O 1.42 0.96 -2.92; Ge -2.54 1.50 1.75; Ge 0.61 -1.22 3.19; Ge 0.40 1.91 2.89; O -2.04 -2.26 -1.73"}, "highest_top": {"distance_from_the_lowest_site_Å": 3.0, "film's_bonds_changed_since_then": {"made": {"Ge–O": 1}}, "neighbours_Å": "O 2.15, Ge 2.33, O 2.41", "guest's_Bader_charge_e": 0.4, "cell's_moment_μB": 1.0, "guest's_Hirshfeld_moment_μB": 1.07, "highest_filled_level": {"over_the_film's_valence_edge_eV": 2.91, "share_on_the_guest": 0.87}, "film's_strain_energy_eV": 1.24, "atoms_within_3.6_Å_of_the_guest_xyz": "O -0.55 -0.64 1.97; Ge -1.47 -1.35 -1.20; O 0.35 -1.90 -1.45; O -2.12 0.33 -1.68; O -1.83 1.62 1.49; Ge -2.05 0.19 2.49; O -2.26 -2.40 0.04; Ge 0.20 -1.82 3.04"}, "hops": [{"top_eV": 1.3, "neighbours_at_the_top_Å": "O 2.09, O 2.40, Ge 2.41, Ge 2.53, O 2.64", "next_site_eV": 0.44, "neighbours_there_Å": "O 1.95, O 2.29, Ge 2.33, O 2.43, O 2.53", "guest_moves_Å": 1.2, "film's_largest_move_Å": 1.7}, {"top_eV": 1.56, "neighbours_at_the_top_Å": "O 2.15, Ge 2.33, O 2.41", "next_site_eV": 0.58, "neighbours_there_Å": "O 1.94, O 2.22, Ge 2.29", "guest_moves_Å": 3.5, "film's_largest_move_Å": 1.3, "lesser_sites_passed": 1}, {"top_eV": 1.49, "neighbours_at_the_top_Å": "O 2.06, O 2.09, Ge 2.44, Ge 2.48", "next_site_eV": 0.5, "neighbours_there_Å": "O 1.95, O 2.18, Ge 2.31, O 2.53, O 2.58", "guest_moves_Å": 3.2, "film's_largest_move_Å": 1.8, "lesser_sites_passed": 4}, {"top_eV": 1.03, "neighbours_at_the_top_Å": "O 2.00, O 2.22, O 2.38, Ge 2.38, Ge 2.56, O 2.62", "next_site_eV": 0.59, "neighbours_there_Å": "O 2.00, O 2.21, O 2.21, Ge 2.30", "guest_moves_Å": 2.1, "film's_largest_move_Å": 1.4, "lesser_sites_passed": 1}, {"top_eV": 1.54, "neighbours_at_the_top_Å": "O 2.19, O 2.19, O 2.30, Ge 2.42", "next_site_eV": 0.62, "neighbours_there_Å": "O 1.89, O 2.12, Ge 2.33, O 2.34", "guest_moves_Å": 3.5, "film's_largest_move_Å": 1.5, "lesser_sites_passed": 4}, {"top_eV": 1.18, "neighbours_at_the_top_Å": "O 1.91, Ge 2.29, O 2.40, O 2.44", "next_site_eV": 0.49, "neighbours_there_Å": "O 1.89, O 2.10, Ge 2.31", "guest_moves_Å": 1.7, "film's_largest_move_Å": 0.6}], "film's_bonds_changed_at_the_end": {"broken": {"Ge–O": 1}, "made": {"Ge–O": 1}}, "lasting_change_in_the_film_eV": 0.0}}, "cell 2": {"search": "3 paths that a learned potential proposed, 298 pulls (16 of them drawing together atoms of the film that had lost a bond) and 10 bands met 151 sites and 31 converged saddles, in 9,404 force calls, of which the last 3,929 gained little or nothing.", "barrier_eV": {"r²SCAN": 1.71, "r²SCAN+rVV10": 1.68, "PBEsol": 1.83, "HSE06": 1.87, "DD-PBE0": 1.99}, "r²SCAN": {"lowest_site": {"film's_bonds_changed": {"broken": {"Ge–O": 1}}, "neighbours_Å": "O 1.99, O 2.14, Ge 2.31, O 2.49, O 2.65", "guest's_Bader_charge_e": 0.51, "cell's_moment_μB": 1.0, "guest's_Hirshfeld_moment_μB": 0.89, "highest_filled_level": {"over_the_film's_valence_edge_eV": 2.44, "share_on_the_guest": 0.72}, "lowest_empty_level": {"over_the_film's_valence_edge_eV": 3.85, "share_on_the_guest": 0.45}, "film's_strain_energy_eV": 3.63, "atoms_within_3.6_Å_of_the_guest_xyz": "O -1.23 1.52 0.36; O 1.06 -1.83 -0.34; Ge -1.33 -1.04 1.58; O 1.96 0.52 1.45; O 1.15 1.35 -1.97; Ge -0.60 3.09 0.17; Ge 0.86 -2.81 1.17; Ge 1.77 -1.81 -1.96; O -0.80 -2.74 1.66; Ge 2.42 2.15 0.90; O 0.50 -1.36 -3.05; O 1.11 3.23 0.62; O -3.09 -0.99 1.28; O -1.23 -0.51 3.28"}, "highest_top": {"distance_from_the_lowest_site_Å": 4.2, "film's_bonds_changed_since_then": {"made": {"Ge–O": 1}}, "neighbours_Å": "O 2.18, O 2.30, Ge 2.50, O 2.54, O 2.60, Ge 2.88", "guest's_Bader_charge_e": 0.32, "cell's_moment_μB": 1.0, "guest's_Hirshfeld_moment_μB": 1.0, "highest_filled_level": {"over_the_film's_valence_edge_eV": 2.26, "share_on_the_guest": 0.83}, "film's_strain_energy_eV": 1.8, "atoms_within_3.6_Å_of_the_guest_xyz": "O 0.80 -1.66 1.17; O -0.79 1.99 -0.84; Ge 1.01 -2.21 -0.60; O -2.29 -0.76 -0.79; O 2.19 0.76 1.17; Ge 1.58 -0.51 2.24; Ge -1.39 0.20 2.52; O -2.07 1.51 1.52; O -0.59 -2.88 -0.84; O -0.98 0.18 -2.99; O 0.26 0.10 3.21; O -2.20 -1.29 2.03; Ge -1.72 2.80 0.43; O 1.63 -1.86 -2.23; Ge -1.29 1.85 -2.55; Ge -2.98 -1.73 0.54; Ge -2.18 -1.03 -2.53"}, "hops": [{"top_eV": 1.44, "neighbours_at_the_top_Å": "O 1.95, O 2.03, Ge 2.27, O 2.60", "next_site_eV": 1.04, "neighbours_there_Å": "O 2.13, O 2.14, Ge 2.44, O 2.64", "guest_moves_Å": 4.1, "film's_largest_move_Å": 1.1, "lesser_sites_passed": 3}, {"top_eV": 1.71, "neighbours_at_the_top_Å": "O 2.18, O 2.30, Ge 2.50, O 2.54, O 2.60, Ge 2.88", "next_site_eV": 0.78, "neighbours_there_Å": "O 1.94, O 2.21, Ge 2.31", "guest_moves_Å": 3.9, "film's_largest_move_Å": 1.0, "lesser_sites_passed": 4}, {"top_eV": 1.63, "neighbours_at_the_top_Å": "O 2.20, Ge 2.34, O 2.39, O 2.53", "next_site_eV": 1.08, "neighbours_there_Å": "O 2.15, O 2.19, Ge 2.35, O 2.46", "guest_moves_Å": 2.0, "film's_largest_move_Å": 0.7}, {"top_eV": 1.61, "neighbours_at_the_top_Å": "O 2.12, O 2.23, O 2.29, Ge 2.32", "next_site_eV": 1.44, "neighbours_there_Å": "O 2.26, O 2.27, Ge 2.36, O 2.46", "guest_moves_Å": 4.0, "film's_largest_move_Å": 1.0, "lesser_sites_passed": 4}], "film's_bonds_changed_at_the_end": {"made": {"Ge–O": 1}}, "lasting_change_in_the_film_eV": 0.0}}}, "run_times": ["further relaxations at one charge, in r²SCAN at the searches' cutoff, in our DFT code, 2 runs (109 atoms): 166 to 228 s each on one H100.", "a stretch of the search for hops, in r²SCAN at the searches' cutoff, in our DFT code, 5 runs (109 atoms): 979 to 1,826 s each on one H100.", "searches for saddles and their ends with a learned potential, and not DFT, 4 runs (109 atoms): 222 to 404 s each on one shared H100.", "saddles from proposed paths, in r²SCAN at the searches' cutoff, in our DFT code, 2 runs (109 atoms): 194 to 221 s each on one H100.", "bands that could complete a lower chain, in r²SCAN at the searches' cutoff, in our DFT code (109 atoms): 137 s on one H100.", "single points in r²SCAN, with the search for lower states, in our DFT code, 6 runs (108 to 109 atoms): 158 to 997 s each on 8 vCPUs (AMD EPYC, AMD EPYC 9755, Intel Xeon 6975P-C).", "single points in r²SCAN, then r²SCAN+rVV10, then PBEsol, with the search for lower states, in our DFT code, 6 runs (109 atoms): 212 to 361 s each on 8 vCPUs (AMD EPYC, AMD EPYC 9755).", "single points in HSE06, then DD-PBE0, with the search for lower states, in our DFT code, 6 runs (109 atoms): 31 to 45 s each on one H100.", "relaxations of the film with the guest taken out, in r²SCAN at the searches' cutoff, in our DFT code, 2 runs (108 atoms): 186 to 269 s each on 4 vCPUs (AMD EPYC, AMD EPYC 9755)."]}